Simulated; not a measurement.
{"formula": "Ba3Al2N4", "space_group": "C2/c", "property": "orbital make-up of the electronic states", "method": {"name": "r²SCAN, with Löwdin's projections of the states", "program": "our DFT code", "known_error": "In our tests on 61 crystals, our DFT code and VASP agreed within 0.05 eV on a centre and 1 point on a share nine times in ten, but another choice of orbitals often changes a share by 10 to 60% of itself, and typically moves a centre by 0.1 eV, or by 0.3 for an early metal's d and 0.7 for a metal's p."}, "notes": ["Our DFT code projects the states on free atoms' orbitals, made orthogonal by Löwdin's method, and our own script averages over energy, so counts and shares are approximate.", "A shell's centre is the mean energy of the middle 80% of its filled states, over all its element's atoms, and its marks are the means around their 10% and 90% points. Its count includes its share of the bonds, so a formally empty shell has one too.", "What a shell has below the lowest energy that is counted, as in the 2s bands of N, O and F, is left out, so its count can be short.", "Energies are from the valence-band top, and states are counted down to −12 eV, or −17 for Ba 5p. A shell may have gaps between its marks, so its centre is a mean and needn't be a level. Weight in a distant band can pull a mark far out, and the centre too.", "The shares of the highest filled and the lowest empty state are means over any states that are degenerate with them. Those within 0.3 eV can differ, since a flatter band nearby can outweigh that state.", "The rest of the states lies in shells that aren't named, such as most elements' outer s, or in no orbital, as between the atoms. Most metals' empty p shells aren't projected on, so their neighbours' counts and shares take in part of that weight.", "The empty d shell of Ba is projected on for the shares, and not for the counts.", "The d shell of Ba is wide enough to take in part of the neighbours' states, so its weight in the filled states can be too high.", "These states are calculated without spin–orbit coupling, which would split Ba 5p.", "The remaining notes are on the crystal's structure and ground state.", "The gap in r²SCAN is typically 20 to 30% too narrow, by our tests."], "values": {"filled_shells": {"Ba 5p": {"electrons_per_atom": 5.9, "centre_eV": -12.5, "lower_mark_eV": -14.1, "upper_mark_eV": -11.1}, "Al 3p": {"electrons_per_atom": 1.0, "centre_eV": -2.64, "lower_mark_eV": -7.2, "upper_mark_eV": -1.2}, "N 2p": {"electrons_per_atom": 4.6, "centre_eV": -1.6, "lower_mark_eV": -3.8, "upper_mark_eV": -0.3}}, "shares_within_0.3_eV_of_the_valence_band_top_percent": {"N 2p": 85, "Ba 5d": 7, "Al 3p": 1, "the rest": 7}, "shares_within_0.3_eV_of_the_conduction_band_bottom_percent": {"Ba 5d": 79, "N 2p": 12, "Al 3p": 1, "the rest": 7}, "shares_of_the_highest_filled_state_percent": {"N 2p": 89, "Ba 5d": 3, "Al 3p": 1, "the rest": 7}, "shares_of_the_lowest_empty_state_percent": {"Ba 5d": 80, "N 2p": 9, "Al 3p": 1, "the rest": 9}}, "structure": {"cell": {"a": 11.889, "b": 8.981, "c": 5.905, "beta": 93.47}, "sites": [["Ba", "4e", 0, 0.1008, 0.25], ["Ba", "8f", 0.1243, 0.3623, 0.5727], ["Al", "8f", 0.2138, 0.1181, 0.9361], ["N", "8f", 0.1353, 0.2978, 0.0195], ["N", "8f", 0.187, 0.0514, 0.6289]], "relaxed_in": "r²SCAN", "starting_structure": "a calculated one from the Alexandria database"}, "ground_state": {"method": "r²SCAN", "program": "our DFT code", "energy_above_hull_meV_per_atom": 91, "magnetic_order": "none"}, "notes_on_the_results": {"notes": ["The highest energy at which Ba 5p holds most of the states is −10.91 eV, and the next band begins 5.45 eV above that.", "The remaining notes are on the crystal's structure and ground state.", "The crystal lies 91 meV per atom above another structure of this formula, one from the Materials Project in space group Pnna."]}, "run_times": {"this_property": ["Our DFT code, r²SCAN single point with density of states, 2 runs (18 atoms, 80 k-points, 640-point k-mesh for the density of states): 45 s to 1.7 min each on 16 vCPUs (Intel Xeon).", "Of these, the runs added for the analysis of the shells (methods run: r²SCAN) used 12 vCPU-minutes.", "Of these, the runs added for the analysis of the band edges (methods run: r²SCAN) used 27 vCPU-minutes.", "A calculation may also rest on runs that weren't added for it."]}}